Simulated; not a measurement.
{"formula": "FeNi2", "space_group": "C2/m", "property": "surface energy and work function", "of": {"face": "(0 0 1)", "termination": "half a plane of Ni, with Fe at 0.86 Å beneath it as cut"}, "method": {"name": "r²SCAN on a slab", "program": "dft", "known_error": "In our r²SCAN tests on four faces of Fe and Ni, work functions were 0.25 to 1.0 eV too low, and Fe's mean surface energy matched measurement; other magnets' are untested."}, "notes": ["The slab was started in the crystal's magnetic order, and no other was tried at the face.", "The surface stress is rough: in our test on one face of a metal, it went from 0.8 to 1.9 N/m with the mesh and the thickness.", "The moments are sizes, for each element's outermost atoms, however deep those lie. Each is within a sphere whose radius is about 0.4 of its atom's shortest bond, so a change in that bond at the face changes the value by that alone.", "The cut leaves half of one plane on each side, and a face that ends in a whole plane can have very different values.", "The cut breaks 36.0 Fe–Ni (2.48 to 2.56 Å), 21.6 Ni–Ni (2.49 to 2.50 Å) and 14.4 Fe–Fe (2.63 Å) bonds per nm², for the two new faces together.", "The slab is bare and stoichiometric. A learned potential (PET-OMat) chose its cut and starting positions, from which r²SCAN relaxed it. A reconstruction may have been missed, and no other thickness was tried.", "The remaining notes are on the crystal's structure and ground state.", "r²SCAN puts the magnetic metals Cr, Fe and Co too low in energy beside many of their compounds, so one that has been made can seem unstable, most of all where that element is among its competing phases.", "r²SCAN can give a metal moments that are too large, or that the real one lacks, and can choose the wrong order."], "structure": {"cell": {"a": 7.839, "b": 3.545, "c": 4.971, "beta": 106.89}, "sites": [["Fe", "4i", 0.3406, 0, 0.1814], ["Ni", "2a", 0, 0, 0], ["Ni", "2c", 0, 0, 0.5], ["Ni", "4i", 0.3319, 0, 0.6742]], "relaxed_in": "r²SCAN", "starting_structure": "a calculated one from the Alexandria database", "slab": {"atoms": 36, "thickness_A": 14.3, "surface_cell": {"a": 3.54, "b": 7.84, "gamma": 90.0}}}, "values": {"surface_energy_J_per_m2": 2.69, "work_function_eV": 4.17, "tensile_surface_stress_averaged_over_directions_N_per_m": 1.9, "outer_atoms_move_out_from_slab_middle_A": {"Ni": -0.17}, "moment_within_spheres_of_topmost_atoms_μB": {"Ni": 0.83, "Fe": 3.25}, "their_moment_within_spheres_in_the_crystal_μB": {"Ni": 0.83, "Fe": 3.11}}, "ground_state": {"method": "r²SCAN", "program": "dft", "energy_above_hull_meV_per_atom": 23, "magnetic_order": "ferromagnetic"}, "notes_on_the_results": {"notes": ["Another cut of this face gives 2.66 J/m², as the mean of its two sides.", "The remaining notes are on the crystal's structure and ground state.", "Another structure of this formula, one from Alexandria in space group I4_1/amd, lies 8 meV per atom below the crystal."]}, "run_times": {"this_property": ["The learned potential PET-OMat, first guess at the structure, which DFT may not use (6 atoms): 16 s on 4 vCPUs (AMD EPYC).", "The learned potential PET-OMat, screening and relaxations of candidate slabs, 3 runs (at most 96 atoms): from 20 s (1 face) to 2.0 min (14 faces) on 16 vCPUs (Intel Xeon), summing to 2.7 min.", "r²SCAN relaxation in a fixed cell, 4 runs (spin-polarised, cell with vacuum, 4 steps): from 55 s (18 atoms, 88 k-points) to 2.6 min (36 atoms, 48 k-points) on 16 vCPUs (Intel Xeon), summing to 7.8 min.", "r²SCAN single point, 8 runs (spin-polarised): from 37 s (6 atoms, 3,584 k-points) to 3.1 min (36 atoms, 99 k-points, cell with vacuum) on 16 vCPUs (Intel Xeon), summing to 13 min.", "Together these used 6.3 vCPU-hours.", "These runs were for 4 cuts of its faces together."]}}